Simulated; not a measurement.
{"formula": "Ag3CuS2", "space_group": "I4_1/amd", "property": "the gap and the moments in a hybrid functional", "method": {"name": "a hybrid functional, starting from the crystal as relaxed in r²SCAN", "program": "dft", "settings": {"hybrid": "r2SCANh"}, "run_in": "r²SCANh", "as_run": ["The DFT code calculated the crystal as relaxed in r²SCAN, with no atom moved, in r²SCANh, which has 10% exact exchange at every range, with the rest of exchange and correlation from r²SCAN."], "in_general": "Bands and any moments are made self-consistent in the hybrid from the ground state's magnetic order, with atoms held and without spin–orbit coupling. The less a crystal screens, the more exact exchange it needs. In our tests against 125 nonmagnetic solids' measured gaps, HSE06 was mostly nearer where PBE0 gave under 5 eV, which averaged 0.5 too wide. PBE0 was nearer above. Beyond 6.5 eV both fell short. The DFT code gives the levels and the moments, and our own scripts find the band edges among them."}, "notes": ["The DFT code calculated the crystal as relaxed in r²SCAN, with no atom moved, in r²SCANh, which has 10% exact exchange at every range, with the rest of exchange and correlation from r²SCAN."], "structure": {"origin_choice": 2, "cell": {"a": 8.537, "c": 12.064}, "sites": [["Ag", "8c", 0, 0, 0], ["Ag", "16g", 0.3153, 0.5653, 0.875], ["Cu", "8e", 0, 0.25, 0.2245], ["S", "16h", 0, -0.0023, 0.2131]], "relaxed_in": "r²SCAN", "starting_structure": "a measured one from the Crystallography Open Database"}, "values": {"band_gap_by_r²SCANh_in_eV": 1.01}, "notes_on_the_results": {"notes": ["Band gap (r²SCANh): 1.01 eV, direct, at Γ. r²SCAN's own gap is 0.47 eV, and direct."]}, "run_times": {"this_calculation": ["r²SCANh single point (24 atoms, 75 k-points): 58 s on 16 vCPUs (AMD EPYC).", "r²SCANh single point with band energies (24 atoms, 75 k-points, bands at 4 k-points): 91 s on 32 vCPUs (AMD EPYC).", "Together these used 64 vCPU-minutes."]}}